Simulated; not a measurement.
{"formula": "C18H6F10", "space_group": "P-1", "property": "band gap", "method": {"name": "HSE06, without phonons or spin–orbit coupling, but for the values that name the coupling", "program": "dft", "known_error": ""}, "notes": ["Coordinates of k are in the reciprocal axes of the conventional cell."], "structure": {"cell": {"a": 5.757, "b": 8.052, "c": 8.394, "alpha": 78.66, "beta": 76.05, "gamma": 74.28}, "sites": [["C", "2i", 0.007, 0.2749, 0.225], ["C", "2i", 0.0342, 0.9618, 0.2667], ["C", "2i", 0.1126, 0.1059, 0.2854], ["C", "2i", 0.1347, 0.7819, 0.3257], ["C", "2i", 0.1618, -0.0026, 0.8177], ["C", "2i", 0.1862, 0.6909, 0.8575], ["C", "2i", 0.2708, 0.8292, 0.8789], ["C", "2i", 0.3242, 0.716, 0.4072], ["C", "2i", 0.4055, 0.5342, 0.459], ["H", "2i", 0.0453, 0.6905, 0.2998], ["H", "2i", 0.3107, 0.4466, 0.4313], ["H", "2i", 0.4212, 0.8007, 0.4363], ["F", "2i", 0.0882, 0.4066, 0.2483], ["F", "2i", 0.2494, 0.1259, 0.8428], ["F", "2i", 0.2887, 0.5283, 0.9137], ["F", "2i", 0.2954, 0.085, 0.3661], ["F", "2i", 0.4552, 0.8003, 0.9581]], "relaxed_in": "r²SCAN+rVV10", "starting_structure": "a measured one from the Crystallography Open Database"}, "values": {"band_gap_eV": 2.34, "gap_type": "direct", "valence_top_at": "zone-boundary point k = (0, 0.5, 0.5)", "conduction_bottom_at": "zone-boundary point k = (0, 0.5, 0.5)", "least_direct_gap_eV": 2.34, "band_gap_with_spin_orbit_eV": 2.34}, "ground_state": {"method": "r²SCAN+rVV10", "program": "dft", "energy_above_hull_meV_per_atom": 364, "band_gap_eV": 1.79, "magnetic_order": "none"}, "notes_on_the_results": {"notes": ["The valence bands are as high at the zone-boundary point k = (0.5, 0, 0.5), to within 0.01 eV.", "Spin–orbit coupling doesn't change the gap in r²SCAN on this structure, and so is taken not to change HSE06's.", "The remaining notes are on the crystal's structure and ground state.", "Its volume ends 6% smaller than in the measured structure from which it began. The calculation leaves out thermal and zero-point expansion."]}, "run_times": {"this_property": ["HSE06 single point with band energies (34 atoms, 36 k-points, bands at 7 k-points): 29 s on 16 vCPUs (AMD EPYC).", "r²SCAN single point, 2 runs (34 atoms): 5 s (36 k-points) and 13 s (120 k-points) on 16 vCPUs (AMD EPYC).", "r²SCAN single point with band energies, 3 runs (34 atoms, 36 k-points): from 8 s (bands at 15 k-points) to 13 s (bands at 131 k-points) on 16 vCPUs (AMD EPYC), summing to 31 s.", "r²SCAN+SOC single point with band energies (34 atoms, 36 k-points, with a search for the band edges over many further k-points): 20 s on 16 vCPUs (AMD EPYC).", "Together these used 26 vCPU-minutes.", "Of these, the runs added for a study of the band edges with spin–orbit coupling (methods run: r²SCAN, r²SCAN+SOC) used 18 vCPU-minutes.", "A calculation may also rest on runs that weren't added for it."]}}